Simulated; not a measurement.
{"property": "core-level binding energies and their shifts (XPS)", "surface": "amorphous Al₂O₃ with 7.2 OH per nm²", "species": "AlCl3 (aluminium trichloride), adsorbed whole. Its Al is bonded to 1 O of the surface. It accepts 1 hydrogen bond. Within the slab 1 O–H bond opened and 1 O–H bond formed.", "structure_from": "r²SCAN+rVV10 in our DFT code relaxed it, after a search with a learned potential. It's the lowest structure found in which the adsorbate stays whole, and its reactions, which may lead lower, weren't searched for. In that functional it lies at -2.77 eV from the clean slab and the free adsorbate.", "series": ["Core levels after adsorption of the methylaluminium chlorides on amorphous Al₂O₃ with 7.2 OH per nm², changing the number of Cl", "Core levels after adsorption of compounds of Al on amorphous Al₂O₃ with 7.2 OH per nm², changing the ligands", "Core levels after adsorption of the compounds MCl3 on amorphous Al₂O₃ with 7.2 OH per nm², changing the central atom M", "Core levels after adsorption of AlCl3 on hydroxylated amorphous oxides, changing the oxide", "Core levels after adsorption of AlCl3 on hydroxylated Al₂O₃, changing its form and face", "Core levels after adsorption of AlCl3 on amorphous Al₂O₃, changing how the surface is ended"], "slab": "The slab was cut from a glass that the learned potential PET-MAD-S 1.6 quenched from the melt, and that r²SCAN+rVV10 relaxed to zero stress. Its lower part is held, and carries three split water molecules. That potential placed the water, and annealed the slab, and r²SCAN+rVV10 then chose among several forms. Here its cell has 37 Al, 61 O, 14 H and 3 Cl in all, on 1.11 nm², which makes 0.90 of the added species per nm². This is one patch of 1.1 nm² of one glass, whose sites differ from each other and from other patches'. The clean face is metastable, as a rearranged form of a slab of 111 atoms lies about 1.0 eV lower in r²SCAN+rVV10.", "definition": "A binding energy is the energy that takes one electron out of that atom's core shell, with the other electrons relaxed and the nuclei held, as in the main line of an X-ray photoelectron spectrum (XPS). It counts from the clean face's vacuum level, with the substrate's own lines held where they are on the clean face, as spectra are aligned in practice. A measured spectrum counts from the sample's Fermi level, and so lies several eV lower, so it's the distances between the lines here, the substrate's included, that compare with one. A shift is this line less the other, so that a positive one is a higher binding energy. Its initial-state part is the change in the depth of the shell's Kohn–Sham level without a hole, and its final-state part is the rest, which is negative where the hole is better screened. Satellites, multiplets and vibrations are left out.", "method": "Plane-wave PAW DFT in VASP 6.6.1, in r²SCAN, HSE06 and PBEsol, all on that one structure, with a cutoff of 450 eV, real-space projectors, Gaussian smearing of 0.05 eV, the Γ point, and the Coulomb kernel cut off across the vacuum. The PAW files are Al_GW, O, H and Cl_GW. Each energy is the difference of two self-consistent total energies, with and without the hole (ΔSCF). The hole is spherical and has no spin, and the rest of the core is frozen. The runs have no spin. The electron leaves the slab. Our own classical correction turns the thin slab, with a hole in every cell, into a thick solid with one hole. It treats the hole as a charge in a layered dielectric (after Komsa and Pasquarello, Phys. Rev. Lett. 110, 095505, 2013), whose permittivity is the slab's own answer to a field in r²SCAN. With a hole the bands' fillings are held, with few or no empty bands, so VASP's warnings of too few bands and of their order are expected. The energy is minimised until a step gains under 3 meV, or for at most 16 steps (twice, if those still gain over 30), in PBEsol from the ground state's orbitals, and then in each other functional from the last one's. That aims at the state which grows out of the ground state, though where the hole pulls an empty level down, electrons can drift into it. Charges are Bader's, from critic2, and count the hole's own. They're only a rough guide to a shift, since a hole makes its atom's basin swell, and the border between two atoms of one element moves easily. So a species' gain of Bader electrons overstates what the hole draws from the slab, most of all where its atom is bonded to the surface. A bond here is a distance within about 0.4 Å of the sum of two covalent radii.", "scale": "The calculation gives only differences, so each functional is made to match one measured line of each element, which no shift depends on: Al 2p3/2 at 72.7 eV from the Fermi level in aluminium (as given by Preobrajenski et al., 2021), with HSE06 made to match r²SCAN on AlCl3 gas instead; Cl 2p3/2 at 207.39 eV in HCl gas (as given by Beach, 1985); O 1s at 539.9 eV in H2O gas (as given by Ozaki et al., 2016). ", "known_errors": "Our lab check was on OH, water and small molecules on oxides, half of them on TiO₂. r²SCAN missed 14 measured shifts between two lines of one element in one sample by 0.30 eV on average, or 11% of their mean size (HSE06 by 0.31 eV and PBEsol by 0.29 eV), and by 1.1 at most, and had the right sign in 14 of the 14 of 0.2 eV or more. It missed 4 distances between lines of unlike elements by 0.34 eV on average, or 0.16% (HSE06 by 0.26 eV and PBEsol by 0.53 eV), and by 0.5 at most. That met our own marks. It had no case like this one, with such a species on this sort of substrate, so these values' errors may be larger. The scale of Al is set in a metallic crystal, and carries over to other materials less well. On such scales r²SCAN's binding energies of gases were off from measurements by -0.1 to +0.1 eV for Sn, -1.2 to -0.3 eV for Ti, -1.1 to -0.3 eV for Cr, +0.3 to +0.4 eV for Fe and +0.2 to +0.9 eV for Co (at most 0.3%), and no other element was tested. A distance between such a line and another element's has that error too, and shifts between like compounds should be surer. On the molecules by which we chose the PAW files, r²SCAN's shifts differed on average from those of all-electron PySCF, whose whole core relaxes, by 0.15 eV for Al (6%; 6 molecules; 0.09 eV in the final-state part alone), 0.09 eV for Cl (3%; 7 molecules; 0.03 eV in the final-state part alone) and 0.03 eV for O (2%; 8 molecules; 0.05 eV in the final-state part alone). In tests on a few insulators and semiconductors, a line moved by 0.03 eV on average and 0.16 at most with the holes twice as far apart, at the same coverage (21 holes, in PBEsol); by 0.03 eV on average and 0.10 at most with a thicker slab (9 holes, in PBEsol); by 0.01 eV on average and 0.08 at most with a finer k-mesh (15 holes, in PBEsol); by 0.03 eV on average and 0.13 at most with a cutoff of 600 eV and exact projectors (9 holes, in r²SCAN). Between our thin slabs of one compound, the distance of the substrate's own lines from each other varies by up to about 0.4 eV (0.7 in SrTiO₃). No shift of a surface species from a free molecule was checked against measurements, and such a one also has the error of the face's vacuum level. The lines are for this coverage, and include the field of the species in the other cells. In three PBEsol tests outside metals, a quarter of the coverage moved a line by 0.14 to 0.37 eV, or 14 to 27% of the species' change to the vacuum level. A line also depends on its structure: bonds 0.02 Å shorter moved one molecule's Hf 4f by 0.22 eV.", "substrate": {"about": "Its own lines are of a hole on one atom near the clean slab's middle, which is only 5 Å under its outermost atoms, moved by their initial-state shifts to the mean of that element's atoms there.", "binding_energy_eV": {"Al 2p3/2": {"r²SCAN": 79.2, "HSE06": 79.16, "PBEsol": 78.93}, "O 1s": {"r²SCAN": 536.03, "HSE06": 535.99, "PBEsol": 536.04}}, "standard_deviation_of_those_atoms'_levels_in_r²SCAN_eV": {"Al": 0.38, "O": 0.44}, "electronic_permittivity_in_the_slab's_middle_in_r²SCAN": 2.8, "change_of_the_vacuum_level_from_the_clean_face's_in_r²SCAN_eV": 0.95}, "lines": [{"line": "Al 2p3/2", "atom": "Al1", "which_is": "Al in AlCl3, bonded to 3 Cl, and to O of the surface", "atoms_like_it_with_itself": 1, "bond_lengths_ang": {"Cl": [2.11, 2.13, 2.14], "surface O": [1.8]}, "height_over_the_clean_face's_outermost_heavy_atom_ang": 0.8, "binding_energy_eV": {"r²SCAN": 80.04, "HSE06": 79.99, "PBEsol": 79.75}, "shifts": [{"from": "the substrate's own line", "eV": {"r²SCAN": 0.84, "HSE06": 0.84, "PBEsol": 0.82}, "initial-state_part_in_r²SCAN_eV": 0.75, "final-state_part_in_r²SCAN_eV": 0.09}, {"from": "free AlCl3's Al bonded to 3 Cl", "eV": {"r²SCAN": -2.6, "HSE06": -2.64, "PBEsol": -2.66}, "initial-state_part_in_r²SCAN_eV": -1.71, "final-state_part_in_r²SCAN_eV": -0.89}], "in_r²SCAN": {"bader_charge_without_and_with_the_hole_e": [2.41, 2.66], "species'_gain_of_bader_electrons_with_the_hole": 0.16, "correction_for_the_hole's_images_already_included_eV": 3.13}}, {"line": "Cl 2p3/2", "atom": "Cl2", "which_is": "Cl in AlCl3, bonded to Al", "atoms_like_it_with_itself": 3, "bond_lengths_ang": {"Al": [2.13]}, "hydrogen_bonds": ["accepted from O, 2.37 Å from the H"], "height_over_the_clean_face's_outermost_heavy_atom_ang": 1.8, "binding_energy_eV": {"r²SCAN": 204.25, "HSE06": 204.23, "PBEsol": 204.22}, "shifts": [{"from": "free AlCl3's Cl bonded to Al", "eV": {"r²SCAN": -2.18, "HSE06": -2.2, "PBEsol": -2.22}, "initial-state_part_in_r²SCAN_eV": -1.36, "final-state_part_in_r²SCAN_eV": -0.82}], "in_r²SCAN": {"bader_charge_without_and_with_the_hole_e": [-0.81, 0.03], "species'_gain_of_bader_electrons_with_the_hole": 0.09, "range_of_the_like_atoms'_initial-state_shifts_from_this_one_eV": [-0.2, 0.13], "correction_for_the_hole's_images_already_included_eV": 3.24}}, {"line": "O 1s", "atom": "O3", "which_is": "surface O bonded to H and Al, and to Al of the species", "atoms_like_it_with_itself": 1, "bond_lengths_ang": {"H": [0.97], "Al": [1.84], "species Al": [1.8]}, "height_over_the_clean_face's_outermost_heavy_atom_ang": -0.1, "binding_energy_eV": {"r²SCAN": 538.4, "HSE06": 538.37, "PBEsol": 538.29}, "shifts": [{"from": "the substrate's own line", "eV": {"r²SCAN": 2.37, "HSE06": 2.37, "PBEsol": 2.25}, "initial-state_part_in_r²SCAN_eV": 1.44, "final-state_part_in_r²SCAN_eV": 0.93}], "in_r²SCAN": {"bader_charge_without_and_with_the_hole_e": [-1.52, -0.93], "correction_for_the_hole's_images_already_included_eV": 3.0}}, {"line": "O 1s", "atom": "O4", "which_is": "surface O bonded to H and 2 Al", "atoms_like_it_with_itself": 1, "bond_lengths_ang": {"H": [1.0], "Al": [1.78, 1.8]}, "hydrogen_bonds": ["donated to O, 1.70 Å from the H"], "height_over_the_clean_face's_outermost_heavy_atom_ang": -2.5, "binding_energy_eV": {"r²SCAN": 538.03, "HSE06": 538.01, "PBEsol": 537.92}, "shifts": [{"from": "the substrate's own line", "eV": {"r²SCAN": 2.0, "HSE06": 2.02, "PBEsol": 1.87}, "initial-state_part_in_r²SCAN_eV": 1.41, "final-state_part_in_r²SCAN_eV": 0.59}], "in_r²SCAN": {"bader_charge_without_and_with_the_hole_e": [-1.59, -0.94], "correction_for_the_hole's_images_already_included_eV": 2.71}}, {"line": "O 1s", "atom": "O5", "which_is": "surface O bonded to 3 Al", "atoms_like_it_with_itself": 1, "bond_lengths_ang": {"Al": [1.78, 1.8, 1.92]}, "hydrogen_bonds": ["accepted from O, 1.70 Å from the H"], "height_over_the_clean_face's_outermost_heavy_atom_ang": -2.9, "binding_energy_eV": {"r²SCAN": 535.94, "HSE06": 535.9, "PBEsol": 536.0}, "shifts": [{"from": "the substrate's own line", "eV": {"r²SCAN": -0.09, "HSE06": -0.09, "PBEsol": -0.05}, "initial-state_part_in_r²SCAN_eV": -0.17, "final-state_part_in_r²SCAN_eV": 0.08}], "in_r²SCAN": {"bader_charge_without_and_with_the_hole_e": [-1.64, -0.94], "correction_for_the_hole's_images_already_included_eV": 2.7}}], "agreement_of_the_functionals": {"shifts_whose_sign_they_agree_on": 5, "shifts_whose_sign_they_disagree_on": 0, "other_shifts_within_0.1_eV_of_zero_in_one_or_more": 1, "their_mean_span": "0.07 eV, or 4% of the shifts' mean size"}, "clean_face's_top_atoms'_binding_energies_in_r²SCAN_eV": ["O bonded to H and 2 Al, 1.3 Å deep: 537.32", "O bonded to H and 2 Al, 2.4 Å deep: 537.54", "Al bonded to 5 O, 1.4 Å deep: 79.40", "Al bonded to 5 O, 3.2 Å deep: 79.84", "O bonded to H and Al, 0.0 Å deep: 536.31", "O bonded to H and Al, 0.5 Å deep: 537.19", "O bonded to H and 3 Al, 2.9 Å deep: 537.35", "Al bonded to 6 O, 2.8 Å deep: 79.67", "O bonded to 3 Al, 2.8 Å deep: 535.97", "O bonded to 3 Al, 2.8 Å deep: 536.76", "Al bonded to 4 O, 3.0 Å deep: 79.31", "O bonded to 2 Al, 2.5 Å deep: 535.84"], "structure": {"about": "In Å, with z along the outward normal. The atoms with lines are numbered, and the rest of the species and the slab's nearest atoms follow.", "cell_ang": [[10.363, 0.0, 0.0], [-0.074, 10.699, 0.0], [0.0, 0.0, 24.0]], "atoms": ["Al1 0.00 0.00 0.00", "Cl2 -1.00 -1.59 1.00", "O3 -1.23 0.95 -0.91", "O4 1.72 1.93 -3.33", "O5 -0.73 1.08 -3.77", "Cl 1.24 -0.77 -1.57", "Cl 0.96 1.41 1.23", "H -1.25 1.89 -0.69", "H 0.80 1.54 -3.20", "Al -1.53 2.57 -4.31", "Al 1.38 3.60 -3.85", "Al -0.48 -0.59 -4.40", "Al 2.62 0.73 -4.32", "Al -2.12 0.70 -2.50", "H -2.26 -2.91 -0.52", "O -1.82 -0.99 -3.17", "O -2.61 2.38 -2.78", "H 3.08 -2.40 -2.29", "O -0.32 3.72 -3.57", "O 3.60 1.79 -5.32", "O 1.41 -0.35 -4.87", "O -1.51 -0.51 -5.92", "O -3.64 -0.23 -1.85", "O 2.62 4.74 -3.28", "O 1.59 3.84 -5.58", "O -1.17 2.75 -6.18", "O 3.10 -2.53 -3.26", "O 4.18 0.10 -3.64", "O -3.63 1.27 -4.93", "H -4.30 0.06 -1.22", "O -2.75 -3.15 -1.32"]}, "run_times": ["the ground state of a slab in VASP, in PBEsol and then r²SCAN and then HSE06, with its answer to a field (115 atoms): 975 s on 16 vCPUs (AMD EPYC).", "a core hole of a slab in VASP, in PBEsol and then r²SCAN and then HSE06, 5 runs (115 atoms): 306 to 508 s each on 16 vCPUs (AMD EPYC, Intel Xeon)."]}